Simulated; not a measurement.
{"formula": "ZnInGaTeSe3", "space_group": "P1", "property": "second-order optical susceptibility", "method": {"name": "r²SCAN perturbation theory to third order, for the electrons at low frequency with the ions held, on the structure from r²SCAN+rVV10", "program": "The DFT code, with our own scripts for the figures over directions", "known_error": "In our tests on 17 crystals with gaps over 1.5 eV in r²SCAN, a main entry was typically 15% from the one measured with infrared light and at worst 3 times it, in NaNO₂, and small entries were far rougher."}, "notes": ["The response has local fields but no excitons, and keeps r²SCAN's own gap, which is about 1.6 eV on its k-mesh, though a mesh can miss the band edges.", "d is half of χ⁽²⁾, in Voigt's notation with x along a and y in the plane of a and b. Symmetry, and Kleinman's at low frequency, gives the entries that aren't listed, and all change sign in the inverted crystal.", "A powder's d is Kurtz and Perry's root mean square over orientations, which ignores phase matching. The largest d is a size, without its sign.", "The values leave out spin–orbit coupling.", "The remaining notes are on the crystal's structure and ground state.", "The gap in r²SCAN+rVV10 is typically 20 to 30% too narrow, by our tests.", "With spin–orbit coupling a gap in r²SCAN+rVV10 is usually too narrow, so it needn't be nearer the real one than the gap without."], "structure": {"cell": {"a": 5.818, "b": 5.825, "c": 6.868, "alpha": 113.88, "beta": 113.8, "gamma": 91.31}, "sites": [["Zn", "1a", 0, 0, 0], ["In", "1a", 0.4862, 0.5177, 0.0031], ["Ga", "1a", 0.2585, 0.7765, 0.5142], ["Te", "1a", 0.8811, 0.3746, 0.2923], ["Se", "1a", 0.0983, 0.1192, 0.7326], ["Se", "1a", 0.3786, 0.9176, 0.2747], ["Se", "1a", 0.6223, 0.636, 0.7316]], "relaxed_in": "r²SCAN+rVV10", "starting_structure": "a calculated one from the Open Quantum Materials Database"}, "values": {"powder_d_pm_per_V": 40.1, "largest_d_with_pump_and_harmonic_polarised_alike_pm_per_V": 62.4, "light_polarised_for_that_d": "at θ = 55° from z and φ = −136° from x", "d_pm_per_V": {"d14": -46.4, "d32": -8.53, "d22": -5.97, "d16": 5.79, "d33": -4.59, "d23": -3.97, "d13": 3.42, "d31": -1.61, "d11": -0.96, "d12": 0.64}, "refractive_indices_for_light_polarised": {"at θ = 58° from z and φ = 32° from x": 2.673, "at θ = 80° from z and φ = 128° from x": 2.692, "at θ = 34° from z and φ = −126° from x": 2.72}, "miller_ratio_pm_per_V": 0.163}, "ground_state": {"method": "r²SCAN+rVV10", "program": "dft", "energy_above_hull_meV_per_atom": 19, "magnetic_order": "none"}, "notes_on_the_results": {"notes": ["Miller's ratio is the powder's d over the cube of the mean linear susceptibility. The run bounds its own numerical error at 0.04 pm/V in an entry of d."]}, "run_times": {"this_property": ["r²SCAN DFPT Raman tensors and χ⁽²⁾ with their ground state (7 atoms, 4×4×4 k-mesh, 448-point k-mesh for the density and further k-points of its own for the field's response): 22 min on 16 vCPUs (Intel Xeon)."]}}